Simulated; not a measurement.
{"formula": "CsAlCl4", "space_group": "Pnma", "property": "orbital make-up of the electronic states", "method": {"name": "r²SCAN+rVV10, with Löwdin's projections of the states", "program": "our DFT code", "known_error": "In our tests on 61 crystals, our DFT code and VASP agreed within 0.05 eV on a centre and 1 point on a share nine times in ten, but another choice of orbitals often changes a share by 10 to 60% of itself, and typically moves a centre by 0.1 eV, or by 0.3 for an early metal's d and 0.7 for a metal's p."}, "notes": ["Our DFT code projects the states on free atoms' orbitals, made orthogonal by Löwdin's method, and our own script averages over energy, so counts and shares are approximate.", "A shell's centre is the mean energy of the middle 80% of its filled states, over all its element's atoms, and its marks are the means around their 10% and 90% points. Its count includes its share of the bonds, so a formally empty shell has one too.", "Energies are from the valence-band top, and states are counted down to −17 eV. A shell may have gaps between its marks, so its centre is a mean and needn't be a level. Weight in a distant band can pull a mark far out, and the centre too.", "The shares of the highest filled and the lowest empty state are means over any states that are degenerate with them. Those within 0.3 eV can differ, since a flatter band nearby can outweigh that state.", "The empty d shell of Cs isn't projected on, so the other atoms' shares take in part of that weight.", "These states are calculated without spin–orbit coupling, which would split Cs 5p.", "The remaining notes are on the crystal's structure and ground state.", "The gap of a halide in r²SCAN+rVV10 is typically 25 to 35% too narrow, by our tests."], "caution": "Some of these results are doubtful; see the notes after them.", "structure": {"cell": {"a": 11.567, "b": 6.985, "c": 9.224}, "sites": [["Cs", "4c", 0.1799, 0.25, 0.1698], ["Al", "4c", 0.0736, 0.25, 0.6935], ["Cl", "4c", 0.2226, 0.25, 0.5555], ["Cl", "4c", 0.4148, 0.25, 0.9251], ["Cl", "8d", 0.0832, 0.0032, 0.8316]], "relaxed_in": "r²SCAN+rVV10", "starting_structure": "a measured one from the Crystallography Open Database"}, "values": {"filled_shells": {"Cs 5p": {"electrons_per_atom": 6.0, "centre_eV": -5.54, "lower_mark_eV": -5.6, "upper_mark_eV": -5.2}, "Al 3p": {"electrons_per_atom": 1.5, "centre_eV": null, "lower_mark_eV": null, "upper_mark_eV": -1.7}, "Cl 3p": {"electrons_per_atom": 5.5, "centre_eV": -1.14, "lower_mark_eV": -2.9, "upper_mark_eV": -0.2}}, "shares_within_0.3_eV_of_the_valence_band_top_percent": {"Cl 3p": 99, "the rest": 1}, "shares_within_0.3_eV_of_the_conduction_band_bottom_percent": {"Cl 3p": 7, "Al 3p": 1, "the rest": 92}, "shares_of_the_highest_filled_state_percent": {"Cl 3p": 100}, "shares_of_the_lowest_empty_state_percent": {"Cl 3p": 5, "Al 3p": 1, "the rest": 95}}, "ground_state": {"method": "r²SCAN+rVV10", "program": "our DFT code", "energy_above_hull_meV_per_atom": 0, "magnetic_order": "none"}, "notes_on_the_results": {"notes": ["Part of Al 3p lies far down, among the s bands, which pull its lower mark down to −13.5 eV, and can pull its centre too, which comes out at −6.89 eV, so neither is given as a value.", "The highest energy at which Cs 5p holds most of the states is −5.46 eV, and the next band begins 1.15 eV above that.", "The rest of the states lies in shells that aren't named, such as most elements' outer s, or in no orbital, as between the atoms. At the conduction-band bottom it is so large that the named shells are a poor description. Most metals' empty p shells aren't projected on, so their neighbours' counts and shares take in part of that weight."]}, "run_times": {"this_property": ["Our DFT code, r²SCAN+rVV10 single point with density of states (24 atoms, 36 k-points, 240-point k-mesh for the density of states): 56 s on 16 vCPUs (AMD EPYC)."]}}